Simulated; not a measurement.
{"formula": "Mg2Ni2Sn", "space_group": "C2/c", "property": "plasma frequency and Fermi velocity", "method": {"name": "r²SCAN", "program": "The DFT code and BoltzTraP2 26.3.1", "known_error": "In our tests on 28 metals, its plasma frequencies missed the measured ones by 13% in the median and were mostly too high, most of all in the magnets Fe and FeSn, at 1.7 and 2.6 times the measured."}, "notes": ["BoltzTraP2 interpolated the bands from 2620 irreducible k-points. The sums over the Fermi surface are at 300 K, without spin–orbit coupling. The plasma frequency is Drude's, unscreened. All electrons are taken to have one mean free path λ, which isn't calculated. Correlations that make electrons heavier are left out."], "values": {"plasma_frequency_eV": 4.24, "rms_fermi_velocity_1e5_m_per_s": 4.83, "resistivity_times_mean_free_path_1e-16_ohm_m2": 14.7, "lowest_plasma_frequency_eV": 3.6, "highest_plasma_frequency_eV": 5.05, "resistivity_times_mean_free_path_along_best_axis_1e-16_ohm_m2": 11.6, "resistivity_times_mean_free_path_along_worst_axis_1e-16_ohm_m2": 17.5}, "structure": {"cell": {"a": 9.143, "b": 5.072, "c": 7.385, "beta": 104.09}, "sites": [["Mg", "8f", 0.1566, 0.1479, 0.152], ["Ni", "8f", 0.135, 0.3532, 0.4958], ["Sn", "4e", 0, 0.6702, 0.25]], "relaxed_in": "r²SCAN", "starting_structure": "a calculated one from the Alexandria database"}, "ground_state": {"method": "r²SCAN", "program": "dft", "energy_above_hull_meV_per_atom": 59, "magnetic_order": "none"}, "notes_on_the_results": {"notes": ["The plasma frequency is 5.05 eV at 3° from the normal to the ab plane, 3.93 along b and 3.60 at 3° from a, with a root mean square of 4.24. On their own k-mesh, these sums have 0.49 states per eV and atom at the Fermi level.", "The resistivity times λ is 11.6 × 10⁻¹⁶ Ω m² at 4° from the normal to the ab plane, 16.3 along b and 17.5 at 4° from a, with a harmonic mean of 14.7.", "The remaining notes are on the crystal's structure and ground state.", "Another structure of this formula, one from Alexandria in space group Immm, lies 6 meV per atom below the crystal."]}, "run_times": {"this_property": ["r²SCAN single point with band energies, 8 runs (10 atoms, 300 k-points): from 10 s (bands at 134 k-points) to 29 s (bands at 1,310 k-points) on 16 vCPUs, summing to 2.8 min.", "BoltzTraP2, band interpolation and Boltzmann transport, 4 runs (10 atoms, 5 bands): from 4 s (349 irreducible k-points) to 37 s (2,620 irreducible k-points) on 4 vCPUs (AMD EPYC), summing to 53 s.", "Together these used 48 vCPU-minutes."]}}